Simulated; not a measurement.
{"formula": "KCaMoCl6", "space_group": "P-31c", "property": "band gap", "method": {"name": "HSE06, without phonons or spin–orbit coupling", "program": "dft", "known_error": "In our one test on a magnet of a 4d or 5d metal HSE06's gap was about 2 eV wider than the measured one, and in 44 magnetic insulators of 3d metals it missed by 0.7 eV on average."}, "notes": ["The least direct gap is taken within one spin.", "HSE06's band edges were sought on its k-mesh, at points where the ground state's bands lie at or near their edges, and where its own levels pointed to a narrower gap. So a place that symmetry doesn't fix is usually taken from those bands, and is only rough.", "Excitations within a partly filled d shell can absorb light far below this gap.", "An atomic sphere holds only a third to three quarters of a 4d or 5d ion's spin.", "Coordinates of k are in the reciprocal axes of the conventional cell.", "The remaining notes are on the crystal's structure and ground state.", "r²SCAN+U+rVV10 can choose the wrong magnetic order, or give one to a crystal that really has none."], "caution": "The crystal's structure or ground state is in some doubt; see the notes after the results.", "values": {"band_gap_eV": 3.82, "gap_type": "between opposite spins", "valence_top_at": "near k = (0.51, −0.06, 0.34)", "conduction_bottom_at": "M", "least_direct_gap_eV": 4.13, "least_direct_gap_at": "near k = (0.5, −0.22, 0.33)", "sizes_of_the_largest_moments_within_atomic_spheres_μB": {"Mo": 2.13}}, "structure": {"cell": {"a": 6.783, "c": 13.025}, "sites": [["K", "2b", 0, 0, 0], ["Ca", "2c", "1/3", "2/3", 0.25], ["Mo", "2d", "2/3", "1/3", 0.25], ["Cl", "12i", 0.0277, 0.3788, 0.639]], "relaxed_in": "r²SCAN+U+rVV10 (U = 2.7 eV on Mo)", "starting_structure": "a calculated one from the Alexandria database"}, "ground_state": {"method": "r²SCAN+U+rVV10", "program": "dft", "energy_above_hull_meV_per_atom": 14, "band_gap_eV": 3.93, "magnetic_order": "ferromagnetic", "kind_of_order_is_decided_in_this_method": false}, "notes_on_the_results": {"notes": ["The valence top is in the majority spin, and the conduction bottom in the other.", "At their nearest, the two edges' k-points lie 0.18 Å⁻¹ apart.", "The remaining notes are on the crystal's structure and ground state.", "The magnetic order is undecided, since the lowest states are too close to rank with confidence.", "The gap depends on the order: in r²SCAN+U+rVV10 and on the same k-points, another state, with opposed spins and no net moment, has a gap that is 0.07 eV wider.", "The gap in r²SCAN+U+rVV10 may be too narrow, but a U on Mo or W can also open a gap in a crystal that is really a metal."]}, "run_times": {"this_property": ["HSE06 single point with band energies (18 atoms, 12 k-points, bands at 5 k-points, spin-polarised): 50 s on 16 vCPUs (Intel Xeon).", "PBEsol+U single point (18 atoms, 12 k-points, spin-polarised): 7 s on 4 vCPUs (AMD EPYC).", "HSE06 single point (18 atoms, 12 k-points, spin-polarised): 36 s on 16 vCPUs (Intel Xeon).", "Together these used 23 vCPU-minutes."]}}